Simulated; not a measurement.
{"formula": "Ta5Nb4Pd2", "space_group": "C2/m", "property": "relaxed structure and formation energy", "method": {"name": "r²SCAN", "program": "dft", "known_error": "On alloys and other crystals with few anions or none in our tests, it missed measured formation enthalpies by 0.05 eV per atom and volumes by 1.5% on average. Its competing phases and elements may have used any of our builds. Put on one zero, their energies agreed within 0.13 meV per atom in nine of ten, but about one magnetic run in fifty ended in another state."}, "notes": ["A learned potential took the relaxation's first steps, and DFT finished it. No distortion of lower symmetry was looked for, except any that an order of spins or orbitals brings, so the crystal may be unstable against one.", "The values with spin–orbit coupling rest on a further run, with no atom moved. All the others leave it out.", "The hull is built from a list of measured and predicted phases of these elements, in the same method. Most of those were relaxed by a learned potential and then loosely by DFT, which in a few left the potential's cell as it was.", "In our tests the cohesive energies of 22 transition metals missed by 0.4 eV per atom on average, and a compound carries its elements' errors in proportion.", "The states at the Fermi level are averaged over about 0.1 eV.", "A label such as Ta1 counts that element's sites, in the structure's order.", "The formation energy is relative to bcc Ta, bcc Nb and fcc Pd (ferromagnetic in r²SCAN, unlike the real metal; the moments lower that metal by about 10 meV per Pd atom).", "Our list of phases has no other structure of this formula, so none was compared."], "structure": {"cell": {"a": 17.04, "b": 3.284, "c": 7.162, "beta": 106.49}, "sites": [["Ta", "2a", 0, 0, 0], ["Ta", "4i", 0.2735, 0, 0.366], ["Ta", "4i", 0.3639, 0, 0.8279], ["Nb", "4i", 0.1818, 0, 0.9032], ["Nb", "4i", 0.4569, 0, 0.2809], ["Pd", "4i", 0.0997, 0, 0.4456]], "relaxed_in": "r²SCAN", "before_relaxation": {"source": "a calculated one from the Alexandria database", "space_group": "C2/m", "cell": {"a": 17.102, "b": 3.313, "c": 7.193, "beta": 106.51}, "sites": [["Ta", "2a", 0, 0, 0], ["Ta", "4i", 0.2731, 0, 0.3658], ["Ta", "4i", 0.364, 0, 0.8287], ["Nb", "4i", 0.1816, 0, 0.9027], ["Nb", "4i", 0.4571, 0, 0.2807], ["Pd", "4i", 0.0996, 0, 0.4457]]}}, "values": {"formation_energy_eV_per_atom": -0.107, "energy_above_hull_meV_per_atom": 53, "cohesive_energy_eV_per_atom": 6.81, "band_gap_eV": 0.0, "states_at_fermi_level_per_eV_per_atom": 0.74, "unenhanced_sommerfeld_coefficient_mJ_per_K2_per_mol_of_atoms": 1.74, "density_g_per_cm3": 12.87, "volume_Å3_per_atom": 17.47, "magnetic_order": "none", "formation_energy_with_spin_orbit_eV_per_atom": -0.108, "band_gap_with_spin_orbit_eV": 0.0, "states_at_fermi_level_with_spin_orbit_per_eV_per_atom": 0.75, "dimensions_of_bonding": 3, "is_polar": false, "nearest_neighbours_Å": {"Ta–Pd": 2.74, "Ta–Nb": 2.8, "Ta–Ta": 2.81}, "neighbours": {"Ta1": "6 Ta (4 at 2.82 and 2 at 3.28 Å), 6 Nb (4 at 2.85 and 2 at 3.36 Å) and 2 Pd at 3.16 Å", "Ta2": "3 Pd (2 at 2.74 and 1 at 3.17 Å), 4 Nb (2 at 2.80, 1 at 3.24 and 1 at 3.35 Å) and 7 Ta (4 at 2.81 to 2.87 and 3 at 3.23 to 3.28 Å)", "Ta3": "2 Pd at 2.76 Å, 5 Nb (2 at 2.80 and 3 at 3.18 to 3.36 Å) and 7 Ta (4 at 2.82 to 2.87 and 3 at 3.23 to 3.28 Å)", "Nb1": "7 Ta (4 at 2.80 and 3 at 3.24 to 3.36 Å), 6 Nb (2 at 2.86, 2 at 2.87 and 2 at 3.28 Å) and 1 Pd at 3.18 Å", "Nb2": "5 Ta at 2.85 to 3.36 Å, 5 Nb (2 at 2.87, 1 at 3.07 and 2 at 3.28 Å) and 4 Pd (2 at 2.89 and 2 at 2.92 Å)", "Pd": "6 Ta (4 at 2.74 to 2.76 and 2 at 3.16 to 3.17 Å), 5 Nb (2 at 2.89, 2 at 2.92 and 1 at 3.18 Å) and 2 Pd at 3.28 Å"}, "lowest_mixture_of_other_formulas": [{"formula": "Ta4Nb4Pd", "space_group": "I4/mmm", "share_of_atoms": 0.682, "formation_energy_eV_per_atom": -0.109, "structure_is_by_analogy": true}, {"formula": "TaNbPd", "space_group": "P4/nmm", "share_of_atoms": 0.182, "formation_energy_eV_per_atom": -0.266, "structure_is_from": "Alexandria"}, {"formula": "Ta2Pd", "space_group": "P4/nmm", "share_of_atoms": 0.136, "formation_energy_eV_per_atom": -0.267, "structure_is_from": "OQMD"}], "energy_above_that_mixture_meV_per_atom": 53}, "notes_on_the_results": {"notes": ["No lower state came from starting with parallel or opposed spins."]}, "run_times": {"relaxation_and_ground_state": ["The learned potential PET-MAD, first guess at the structure, which DFT may not use (11 atoms): 13 s on 4 vCPUs (AMD EPYC).", "r²SCAN single point, 2 runs (11 atoms): 16 s (192 k-points, light settings) and 19 s (60 k-points, spin-polarised) on 4 vCPUs (AMD EPYC).", "r²SCAN single point, 9 runs: from 11 s (11 atoms, 192 k-points, spin-polarised, light settings) to 40 s (22 atoms, 96 k-points, spin-polarised, light settings) on 16 vCPUs (AMD EPYC), summing to 3.4 min.", "r²SCAN relaxation, 2 runs (11 atoms): 18 s (225 k-points, 7 steps) and 23 s (450 k-points, 5 steps) on 16 vCPUs (AMD EPYC).", "r²SCAN single point with band energies (11 atoms, 240 k-points, bands at 386 k-points): 18 s on 16 vCPUs (AMD EPYC).", "r²SCAN single point with density of states (11 atoms, 96 k-points, 768-point k-mesh for the density of states): 13 s on 16 vCPUs (AMD EPYC).", "r²SCAN+SOC single point with density of states (11 atoms, 96 k-points, 768-point k-mesh for the density of states): 37 s on 16 vCPUs (AMD EPYC).", "Together these used 86 vCPU-minutes."]}}